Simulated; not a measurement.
{"formula": "LaRhAgSn2", "space_group": "P4/nmm", "property": "electric field gradients and quadrupole couplings", "method": {"name": "r²SCAN", "program": "dft", "known_error": "In our tests on 74 crystals, 83 quadrupole couplings of various elements lay typically 10% from the measured ones, and within 25% four times in five, though small ones can be far off."}, "notes": ["The gradients are for atoms at rest. Vzz is the tensor's principal value of largest size. A coupling is the size of eQVzz/h, for the isotope's tabulated quadrupole moment Q (Stone, IAEA, INDC(NDS)-0833, 2021). A site's number counts its element's sites in the structure's order.", "Spin–orbit coupling is left out, which can move the gradients at and beside Sn. In our tests it moved some heavy elements' by next to nothing, and Bi's in Bi₂Se₃ by over half."], "caution": "Some of these results are doubtful; see the notes after them.", "structure": {"origin_choice": 2, "cell": {"a": 4.594, "c": 10.981}, "sites": [["La", "2c", 0.25, 0.25, 0.2564], ["Rh", "2c", 0.25, 0.25, 0.6188], ["Ag", "2a", 0.75, 0.25, 0], ["Sn", "2b", 0.75, 0.25, 0.5], ["Sn", "2c", 0.25, 0.25, 0.8528]], "relaxed_in": "r²SCAN", "starting_structure": "a guess, made by putting other elements into another crystal's structure, and relaxing or resizing it with learned potentials"}, "values": {"sites": {"La": {"Vzz_1e21_V_per_m2": 6.91, "asymmetry": 0.0, "Vzz_axis": "along c", "isotope": "139La", "quadrupole_coupling_size_MHz": 34.4, "highest_NQR_line_MHz": 7.38}, "Rh": {"Vzz_1e21_V_per_m2": -0.63, "asymmetry": 0.0}, "Ag": {"Vzz_1e21_V_per_m2": -2.61, "asymmetry": 0.0}, "Sn1": {"Vzz_1e21_V_per_m2": -6.38, "asymmetry": 0.0}, "Sn2": {"Vzz_1e21_V_per_m2": -1.16, "asymmetry": 0.0}}}, "ground_state": {"method": "r²SCAN", "program": "dft", "energy_above_hull_meV_per_atom": 0, "magnetic_order": "none"}, "notes_on_the_results": {"notes": ["At Rh, Ag, Sn1 and Sn2, a coarser mesh of k-points may change the gradient by up to a quarter, or by 0.04 × 10²¹ V/m² where it is small."]}, "run_times": {"this_property": ["r²SCAN single point with electric field gradients (10 atoms, 1,620 k-points): 22 s on 16 vCPUs (AMD EPYC).", "r²SCAN single point with electric field gradients (10 atoms, 784 k-points): 38 s on 4 vCPUs (AMD EPYC).", "Together these used 8.4 vCPU-minutes."]}}